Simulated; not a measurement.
{"formula": "CsGaCrF6", "space_group": "Imma", "property": "magnetic ground state among collinear orders", "method": {"name": "r²SCAN+U (U = 1 eV on Cr)", "program": "dft", "known_error": "On oxides and halides with a U in our tests, it told rightly whether a magnet has a net moment or is an antiferromagnet in 158 of 184, missed measured ordered moments by 0.3 μB on average, and gave an order to 10 of 11 that really have none. Its competing phases and elements may have used any of our builds. Put on one zero, their energies agreed within 0.13 meV per atom in nine of ten, but about one magnetic run in fifty ended in another state."}, "notes": ["The moments are spins alone, and a site's is that within a sphere whose radius is about 0.4 of its atom's shortest bond.", "In our tests on five chlorides and bromides, the gap in r²SCAN with a U was up to 1.5 eV too narrow. We have tested no fluoride, whose gap may be several eV too narrow."], "caution": "Some of these results are doubtful; see the notes after them.", "values": {"magnetic_order": "ferromagnetic", "kind_of_order_is_decided_in_this_method": false, "net_moment_μB_per_formula_unit": 4.0, "magnetisation_T": 0.33, "site_moments_μB": {"Cr": 3.14}, "list_of_orders": [{"order": "parallel spins", "energy_meV_per_magnetic_atom": 0}, {"order": "spins opposed in none of the Cr–Cr pairs at 3.61 Å and half at 6.44 Å", "energy_meV_per_magnetic_atom": 0.1}, {"order": "spins opposed in none of the Cr–Cr pairs at 3.61 Å and all at 6.44 Å", "energy_meV_per_magnetic_atom": 0.5}, {"order": "spins opposed in half of the Cr–Cr pairs at 3.61 Å and none at 6.44 Å", "energy_meV_per_magnetic_atom": 1.9}, {"order": "spins opposed in all of the Cr–Cr pairs at 3.61 Å and none at 6.44 Å", "energy_meV_per_magnetic_atom": 3.8}]}, "structure": {"cell": {"a": 7.229, "b": 7.528, "c": 10.459}, "sites": [["Cs", "4e", 0, 0.25, 0.6335], ["Ga", "4a", 0, 0, 0], ["Cr", "4c", 0.25, 0.25, 0.25], ["F", "4e", 0, 0.25, 0.3254], ["F", "4e", 0, 0.25, 0.9595], ["F", "16j", 0.1841, 0.0308, 0.124]], "relaxed_in": "r²SCAN+U (U = 1 eV on Cr)", "starting_structure": "a calculated one from the Alexandria database"}, "ground_state": {"method": "r²SCAN+U", "program": "dft", "energy_above_hull_meV_per_atom": 12}, "notes_on_the_results": {"notes": ["By their coarse meshes of k-points, the list's energies can be several meV off.", "The magnetic order is undecided, since the lowest states are too close to rank with confidence. One of them has opposed spins and no net moment, and the values are for another.", "This is the lowest state found from eight collinear starts. The list's distances and energies, per Cr, are from rougher runs with fewer k-points, on the structure relaxed from parallel spins. With the full k-points, and relaxed only where that promised a gain, the best other state lies 0.1 meV per Cr higher. The gap depends on the order: in r²SCAN+U and on the same k-points, another state, with opposed spins and no net moment, has a gap that is 0.19 eV wider. In the rougher runs, an opposed order at +2.1 meV per Cr has a gap in r²SCAN+U that is 0.25 eV wider than parallel spins'. The list leaves out further states, from +2.1 up.", "The electrons with a U may settle in several states, and this is the lowest that a search found in this cell."]}}